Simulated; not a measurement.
{"formula": "BaY2F8", "space_group": "I-42m", "property": "effective masses", "method": {"name": "r²SCAN without spin–orbit coupling or phonons, as the bare bands' conductivity masses, averaged over each edge's carriers at 300 K", "program": "The DFT code and BoltzTraP2 26.3.1", "known_error": "We have no test on bands as narrow as its holes', whose masses depend strongly on the functional, and whose real carriers often hop as small polarons, while in our tests the electrons' masses of 12 semiconductors were 8% off HSE06's."}, "notes": ["A carrier's mass is the harmonic mean over directions.", "The distance to the next band is the least at one k-point, among the states within 0.1 eV of the edge.", "A density-of-states mass gives the effective density of states at 300 K, and can lie under the conductivity mass where a band isn't parabolic.", "Values are capped at 50 mₑ. A heavier mass is only rough, and the interpolation's noise can make it far too light.", "Coordinates of k are in the reciprocal axes of the conventional cell.", "The remaining notes are on the crystal's structure and ground state.", "The gap of a halide in r²SCAN is typically 25 to 35% too narrow, by our tests."], "structure": {"cell": {"a": 5.368, "c": 13.447}, "sites": [["Ba", "2a", 0, 0, 0], ["Y", "4e", 0, 0, 0.311], ["F", "8i", 0.2062, 0.2062, 0.4144], ["F", "8i", 0.2059, 0.2059, 0.1911]], "relaxed_in": "r²SCAN", "starting_structure": "a calculated one from the Alexandria database"}, "values": {"electron_mass_mₑ": 0.57, "electron_masses_by_direction_mₑ": {"in the ab plane": 0.56, "along c": 0.58}, "electron_density_of_states_mass_mₑ": 0.56, "effective_density_of_conduction_states_at_300_K_per_cm3": 1.1e+19, "conduction_bottom_at": "Γ", "distance_to_the_next_conduction_band_eV": 1.05, "hole_mass_mₑ": "over 50", "hole_masses_by_direction_mₑ": {"in the ab plane": 45, "along c": "over 50"}, "hole_density_of_states_mass_mₑ": 36, "effective_density_of_valence_states_at_300_K_per_cm3": 5.5e+21, "valence_top_at": "near k = (0.5, 0, 0)", "distance_to_the_next_valence_band_eV": 0.0}, "ground_state": {"method": "r²SCAN", "program": "dft", "energy_above_hull_meV_per_atom": 138, "magnetic_order": "none"}, "notes_on_the_results": {"notes": ["Holes, whose edge lies at a point near k = (0.5, 0, 0): 44.6 mₑ in the ab plane and 180 along c, with a harmonic mean of 60. Their density-of-states mass, with all bands and valleys, is 36.4 mₑ. At the edge's own wavevector, the next band lies 0.06 eV lower. Among the states within 0.1 eV of the edge, that vertical distance falls to zero.", "The remaining notes are on the crystal's structure and ground state.", "The crystal lies 138 meV per atom above another structure of this formula, one from the Materials Project in space group C2/m."]}, "run_times": {"this_property": ["r²SCAN single point with band energies, 4 runs (11 atoms, 75 k-points): from 6 s (bands at 1 k-point) to 28 s (bands at 86 k-points) on 4 vCPUs (Intel Xeon), summing to 71 s.", "r²SCAN single point with band energies, 2 runs (11 atoms, 75 k-points, bands at 320 k-points): 19 to 28 s each on 16 vCPUs (Intel Xeon).", "BoltzTraP2, band interpolation and Boltzmann transport (11 atoms, 10 bands, 131 irreducible k-points): 9 s on 4 vCPUs (Intel Xeon).", "Together these used 18 vCPU-minutes."]}}